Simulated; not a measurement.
{"formula": "YTaPd2Sn2", "space_group": "Pmn2_1", "property": "effective masses", "method": {"name": "r²SCAN without spin–orbit coupling or phonons, as the bare bands' conductivity masses, averaged over each edge's carriers at 300 K", "program": "The DFT code and BoltzTraP2 26.3.1", "known_error": "In our tests against HSE06 with spin–orbit coupling, r²SCAN's mean masses were 8% off for the electrons of 12 semiconductors and 13% off for the holes of nine, which were mostly too light."}, "notes": ["A carrier's mass is the harmonic mean over directions.", "The distance to the next band is the least at one k-point, among the states within 0.1 eV of the edge.", "Spin–orbit coupling on its heavy atoms can change the masses markedly.", "Coordinates of k are in the reciprocal axes of the conventional cell.", "The remaining notes are on the crystal's structure and ground state.", "In an intermetallic compound, boride, carbide or silicide of a transition metal, the gap in r²SCAN can be too wide as well as too narrow."], "structure": {"cell": {"a": 4.489, "b": 9.04, "c": 6.424}, "sites": [["Y", "2a", 0, 0.1213, 0], ["Ta", "2a", 0, 0.6233, 0.0044], ["Pd", "2a", 0, 0.3905, 0.2642], ["Pd", "2a", 0, 0.8535, 0.2375], ["Sn", "2a", 0, 0.1339, 0.4928], ["Sn", "2a", 0, 0.6214, 0.5169]], "relaxed_in": "r²SCAN", "starting_structure": "a calculated one from the Open Quantum Materials Database"}, "values": {"electron_mass_mₑ": 0.65, "electron_masses_by_direction_mₑ": {"along c": 0.44, "along a": 0.67, "along b": 1.2}, "electron_density_of_states_mass_mₑ": 1.3, "effective_density_of_conduction_states_at_300_K_per_cm3": 3.9e+19, "conduction_bottom_at": "near k = (0.48, 0, 0)", "distance_to_the_next_conduction_band_eV": 0.0, "hole_mass_mₑ": 0.77, "hole_masses_by_direction_mₑ": {"along b": 0.47, "along c": 0.78, "along a": 1.9}, "hole_density_of_states_mass_mₑ": 1.1, "effective_density_of_valence_states_at_300_K_per_cm3": 3.1e+19, "valence_top_at": "Γ", "distance_to_the_next_valence_band_eV": 0.01}, "ground_state": {"method": "r²SCAN", "program": "dft", "energy_above_hull_meV_per_atom": 45, "magnetic_order": "none"}, "run_times": {"this_property": ["r²SCAN single point with band energies (12 atoms, 96 k-points, bands at 48 k-points): 49 s on 4 vCPUs (Intel Xeon).", "r²SCAN single point with band energies, 5 runs (12 atoms, 96 k-points): from 18 s to 56 s (both of those: bands at 320 k-points) on 16 vCPUs, summing to 2.5 min.", "BoltzTraP2, band interpolation and Boltzmann transport (12 atoms, 6 bands, 744 irreducible k-points): 18 s on 4 vCPUs (AMD EPYC).", "Together these used 45 vCPU-minutes."]}}